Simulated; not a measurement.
{"material": "amorphous La₀.₆Mg₀.₄O₁.₃ on 4H-SiC", "family": "amorphous insulators on GaN and silicon carbide", "design": {"channel": "4H-SiC", "host": "La", "guest": "Mg", "share": 0.4, "nitrogen": 0}, "what": "one cell of amorphous La₀.₆Mg₀.₄O₁.₃", "formula": "La26Mg17O56", "method": "Quenched from the melt with the learned potential PET-MAD, which also gave the vibrations, and relaxed with its cell in r²SCAN (our DFT code). The gap with vibrations is from one snapshot, so its difference from the gap at rest is noisy. A gap is at Γ. It passes over one filled level for every 20 anions, and up to as many empty ones that are spread over fewer than ten atoms. The optical permittivity is from r²SCAN in VASP.", "check_against_measurements": {"summary": "Barriers for holes were compared with 18 photoemission values from three groups, mostly of simple oxides on GaN. A change of insulator within one group's values was 0.63 eV off, against 1.03 eV for predicting no change, but among the metal oxides alone it was hardly better than predicting no change. Barriers for electrons failed the same check (1.6 eV off, no better than no change), and oxynitrides, the interface's own dipole and the other properties are unchecked.", "properties": {"barrier for holes": {"bar": "missed, with an error in a change of 0.63 eV, where 0.5 was allowed and predicting no change gives 1.03", "least_change_taken_as_resolved": "0.65 eV"}}, "failed": {"barrier for electrons": "an error in a change of 1.63 eV, against a bar of 0.50 and 1.60 for predicting no change"}}, "known_limit": "Against 12 measured cases on GaN and SiC, ten of this method's conduction edges were within about 0.8 eV, as often high as low. MgO's was about 3 eV too low, and that of an oxide of Al and Ti 1.5 eV too high. So a change in the barrier for electrons between insulators was no better than predicting none.", "caveats": ["By our own rule, a cell is partly crystallised if its cations' strongest Bragg peak is over half a perfect crystal's. Glassy ones have 0.15 to 0.4 of it, and some lie between.", "The hybrid's gaps of these glasses can miss those of real films by about 2 eV either way. Silica's is 9.9 eV against a measured 8.9 (Afanas'ev and Stesmans, 2000), and MgO's barriers on GaN are 2.3 eV for holes and 0.1 for electrons, against a measured 1.2 and 2.8 (Supardan and colleagues, 2019)."], "quench_ps": 13.8, "partly_crystallised": false, "density_g_cm3": 5.182, "optical_permittivity_zz": 3.779, "gap_ev": {"r2scan": 3.671, "hse06": 4.665, "dielectric_dependent_pbe0": 5.528, "dielectric_dependent_pbe0_with_vibrations": 5.314}, "cations": {"La": {"anions_around": 6.077, "median_bond_angstrom": 2.458}, "Mg": {"anions_around": 4.353, "median_bond_angstrom": 1.995}}, "largest_force_left_ev_angstrom": 0.206, "structure_from_learned_potential": {"lattice_angstrom": [[11.649, 0.0, 0.0], [0.0, 11.649, 0.0], [0.0, 0.0, 11.649]], "sites_fractional": [["O", 0.2925, 0.5595, 0.56], ["Mg", 0.1329, 0.6027, 0.602], ["O", 0.0464, 0.4924, 0.5046], ["O", 0.3845, 0.9443, 0.0686], ["La", 0.5695, 0.9502, 0.4781], ["Mg", 0.1618, 0.3513, 0.1544], ["O", 0.6088, 0.4807, 0.2056], ["La", 0.3045, 0.6226, 0.1047], ["O", 0.2142, 0.2931, 0.6154], ["O", 0.0588, 0.3753, 0.015], ["La", 0.1602, 0.3842, 0.8362], ["O", 0.8296, 0.229, 0.1851], ["Mg", 0.8843, 0.1445, 0.3236], ["O", 0.2562, 0.9604, 0.3038], ["O", 0.9745, 0.7133, 0.9867], ["La", 0.1732, 0.1132, 0.7386], ["La", 0.8051, 0.1246, 0.5969], ["La", 0.3119, 0.6882, 0.4104], ["O", 0.4891, 0.5771, 0.4118], ["La", 0.6676, 0.5495, 0.03], ["O", 0.9285, 0.6686, 0.5924], ["O", 0.2833, 0.5109, 0.9294], ["Mg", 0.2883, 0.1285, 0.2457], ["La", 0.0046, 0.8641, 0.6093], ["O", 0.6819, 0.3433, 0.6173], ["O", 0.1166, 0.5977, 0.7686], ["O", 0.4501, 0.4535, 0.7227], ["O", 0.8474, 0.5017, 0.9543], ["O", 0.0375, 0.1988, 0.8574], ["Mg", 0.748, 0.8417, 0.7333], ["Mg", 0.7016, 0.0679, 0.9052], ["O", 0.3172, 0.2573, 0.8395], ["La", 0.9963, 0.5495, 0.0953], ["O", 0.2898, 0.4507, 0.2002], ["O", 0.6956, 0.6863, 0.6851], ["O", 0.4051, 0.7161, 0.7746], ["Mg", 0.4448, 0.4951, 0.8854], ["O", 0.6673, 0.9055, 0.8646], ["O", 0.8234, 0.0425, 0.0187], ["Mg", 0.2487, 0.9249, 0.9737], ["La", 0.0883, 0.3141, 0.4385], ["La", 0.4523, 0.3832, 0.3005], ["La", 0.8701, 0.3086, 0.895], ["O", 0.7951, 0.9207, 0.5896], ["O", 0.2023, 0.1902, 0.116], ["O", 0.303, 0.0404, 0.5713], ["Mg", 0.1818, 0.037, 0.4459], ["O", 0.7525, 0.1789, 0.7893], ["La", 0.6294, 0.1274, 0.198], ["La", 0.0078, 0.1349, 0.0718], ["O", 0.4394, 0.797, 0.5304], ["O", 0.6608, 0.759, 0.0729], ["O", 0.761, 0.0526, 0.3838], ["O", 0.2353, 0.1907, 0.3871], ["O", 0.6296, 0.2789, 0.3377], ["O", 0.8852, 0.2716, 0.4525], ["O", 0.7796, 0.5555, 0.4353], ["La", 0.3822, 0.1533, 0.994], ["La", 0.7872, 0.3949, 0.2822], ["O", 0.1274, 0.9055, 0.76], ["O", 0.8997, 0.8259, 0.8072], ["O", 0.0843, 0.948, 0.0259], ["La", 0.846, 0.4372, 0.5796], ["O", 0.4169, 0.7379, 0.2352], ["O", 0.4374, 0.3164, 0.503], ["Mg", 0.3289, 0.1965, 0.5242], ["O", 0.2274, 0.7616, 0.9578], ["La", 0.976, 0.6248, 0.3718], ["Mg", 0.0657, 0.8273, 0.8991], ["O", 0.6054, 0.1191, 0.5804], ["Mg", 0.2589, 0.6506, 0.8393], ["O", 0.5923, 0.4081, 0.9091], ["O", 0.0319, 0.4102, 0.2631], ["Mg", 0.3392, 0.4088, 0.6053], ["Mg", 0.4012, 0.9046, 0.2277], ["O", 0.4377, 0.1982, 0.1974], ["La", 0.0899, 0.8793, 0.2244], ["O", 0.4817, 0.623, 0.9926], ["La", 0.5094, 0.6178, 0.6233], ["O", 0.5333, 0.9772, 0.2939], ["O", 0.8378, 0.5821, 0.2006], ["O", 0.3232, 0.005, 0.8462], ["O", 0.5761, 0.1435, 0.9789], ["O", 0.1335, 0.6779, 0.2408], ["La", 0.3143, 0.8698, 0.6782], ["La", 0.9183, 0.6202, 0.8009], ["Mg", 0.7705, 0.6968, 0.536], ["La", 0.8224, 0.8508, 0.0058], ["O", 0.1729, 0.7658, 0.5451], ["La", 0.5613, 0.2794, 0.768], ["Mg", 0.8195, 0.9028, 0.4079], ["O", 0.0152, 0.0621, 0.2609], ["O", 0.9599, 0.8255, 0.3742], ["O", 0.0468, 0.0584, 0.5544], ["Mg", 0.594, 0.2651, 0.4982], ["La", 0.611, 0.6726, 0.2871], ["O", 0.941, 0.4133, 0.7515], ["La", 0.5031, 0.8178, 0.9506], ["O", 0.6952, 0.7922, 0.4195]]}, "structure_after_r2scan": {"lattice_angstrom": [[11.45, -0.12, 0.163], [-0.12, 11.926, 0.056], [0.163, 0.056, 11.551]], "sites_fractional": [["O", 0.2453, 0.505, 0.5121], ["Mg", 0.1213, 0.5994, 0.5889], ["O", 0.004, 0.5157, 0.4873], ["O", 0.3696, 0.9305, 0.0445], ["La", 0.6194, 0.9354, 0.445], ["Mg", 0.1491, 0.3556, 0.1274], ["O", 0.6176, 0.4737, 0.2065], ["La", 0.3031, 0.6003, 0.0984], ["O", 0.2216, 0.2777, 0.6509], ["O", 0.057, 0.4112, 0.9983], ["La", 0.1438, 0.4051, 0.819], ["O", 0.8437, 0.2337, 0.176], ["Mg", 0.9, 0.1626, 0.3293], ["O", 0.2727, 0.9822, 0.2825], ["O", 0.9716, 0.7842, 0.1054], ["La", 0.1414, 0.1118, 0.748], ["La", 0.7985, 0.103, 0.6132], ["La", 0.3196, 0.6755, 0.4035], ["O", 0.4845, 0.5616, 0.4071], ["La", 0.6565, 0.5312, 0.0191], ["O", 0.9411, 0.7032, 0.5887], ["O", 0.2614, 0.5345, 0.9079], ["Mg", 0.2751, 0.1466, 0.2471], ["La", 0.0469, 0.8656, 0.6182], ["O", 0.683, 0.2932, 0.6018], ["O", 0.0993, 0.5967, 0.7561], ["O", 0.4519, 0.464, 0.6995], ["O", 0.8551, 0.5394, 0.9678], ["O", 0.0317, 0.2134, 0.8784], ["Mg", 0.7479, 0.8378, 0.7696], ["Mg", 0.6945, 0.0583, 0.9179], ["O", 0.3852, 0.313, 0.8866], ["La", 0.9988, 0.5757, 0.0985], ["O", 0.278, 0.4352, 0.2105], ["O", 0.7083, 0.6844, 0.7142], ["O", 0.386, 0.7647, 0.8007], ["Mg", 0.4119, 0.4759, 0.8653], ["O", 0.6564, 0.8987, 0.8952], ["O", 0.7974, 0.0374, 0.0493], ["Mg", 0.2541, 0.9157, 0.9191], ["La", 0.1178, 0.3788, 0.4006], ["La", 0.4587, 0.3739, 0.2996], ["La", 0.859, 0.3192, 0.903], ["O", 0.7638, 0.9008, 0.6135], ["O", 0.1887, 0.1994, 0.1127], ["O", 0.2252, 0.0205, 0.5616], ["Mg", 0.146, 0.0202, 0.3986], ["O", 0.7529, 0.1661, 0.8033], ["La", 0.6375, 0.1349, 0.1798], ["La", 0.002, 0.1174, 0.0705], ["O", 0.4834, 0.7848, 0.5161], ["O", 0.6462, 0.7184, 0.0939], ["O", 0.7917, 0.0545, 0.4025], ["O", 0.1918, 0.1902, 0.3879], ["O", 0.6352, 0.2696, 0.335], ["O", 0.9092, 0.2929, 0.4348], ["O", 0.7255, 0.5861, 0.4899], ["La", 0.3695, 0.1518, 0.9949], ["La", 0.8056, 0.3899, 0.2769], ["O", 0.1559, 0.8549, 0.789], ["O", 0.8922, 0.8027, 0.8608], ["O", 0.108, 0.9697, 0.9997], ["La", 0.8303, 0.4235, 0.5687], ["O", 0.3896, 0.747, 0.2134], ["O", 0.4185, 0.287, 0.4886], ["Mg", 0.2884, 0.1778, 0.5236], ["O", 0.1877, 0.7426, 0.9963], ["La", 0.9647, 0.6742, 0.3748], ["Mg", 0.0448, 0.8297, 0.9322], ["O", 0.5651, 0.0751, 0.5607], ["Mg", 0.2265, 0.686, 0.8322], ["O", 0.6695, 0.3965, 0.8711], ["O", 0.0216, 0.419, 0.2334], ["Mg", 0.3423, 0.3955, 0.5924], ["Mg", 0.4145, 0.9148, 0.2095], ["O", 0.4331, 0.196, 0.1951], ["La", 0.1504, 0.8573, 0.1783], ["O", 0.4769, 0.5878, 0.9728], ["La", 0.5448, 0.6124, 0.6094], ["O", 0.5729, 0.9596, 0.2483], ["O", 0.8379, 0.587, 0.2368], ["O", 0.321, 0.0364, 0.8163], ["O", 0.5712, 0.1511, 0.979], ["O", 0.1432, 0.6671, 0.258], ["La", 0.3527, 0.8924, 0.6539], ["La", 0.8963, 0.617, 0.7827], ["Mg", 0.7805, 0.7412, 0.5548], ["La", 0.7936, 0.8462, 0.0572], ["O", 0.2159, 0.7462, 0.5626], ["La", 0.5666, 0.2683, 0.7796], ["Mg", 0.8976, 0.935, 0.3579], ["O", 0.0056, 0.0447, 0.2679], ["O", 0.0449, 0.8697, 0.4059], ["O", 0.9834, 0.0499, 0.6449], ["Mg", 0.5769, 0.2256, 0.4908], ["La", 0.6427, 0.6537, 0.3009], ["O", 0.9263, 0.4149, 0.7447], ["La", 0.4953, 0.7951, 0.966], ["O", 0.7876, 0.7999, 0.3804]]}, "run_times": ["r²SCAN and HSE06 on the channel's crystal in our DFT code (8 atoms): 8 s on 16 vCPUs (Intel Xeon).", "melt, quench and vibrations of the glass with PET-MAD, 6 runs (99 atoms): 1,630 to 2,164 s each on 4 vCPUs (AMD EPYC).", "r²SCAN relaxation of the glass in our DFT code, 6 runs (99 atoms): 138 to 864 s each on 16 vCPUs (AMD EPYC, Intel Xeon).", "levels of the glass in our DFT code, once with HSE06 and twice with dielectric-dependent PBE0, 6 runs (99 atoms): 284 to 482 s each on 16 vCPUs (AMD EPYC, Intel Xeon).", "melt and quench of the insulator on the channel with PET-MAD, 10 runs (272 atoms): 748 to 1,595 s each on 16 vCPUs (AMD EPYC, Intel Xeon).", "r²SCAN relaxation of the stack in our DFT code, 10 runs (368 atoms): 247 to 835 s each on 16 vCPUs (AMD EPYC, Intel Xeon)."]}